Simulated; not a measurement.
{"formula": "LaBO3", "space_group": "Cmcm", "property": "refractive index and optical absorption", "method": {"name": "r²SCAN by independent particles, moved to HSE06's gap, without excitons, local fields, phonons or spin–orbit coupling", "program": "dft", "known_error": "In our tests on 54 crystals with direct gaps over 1.2 eV, it missed the refractive index measured below the gap by 3% on average, while Abbe numbers were about a quarter too high, and absorption near the edge was often only half the measured."}, "notes": ["r²SCAN misplaces the f levels of La, so the transitions from or to them are unreliable.", "The onsets share the error of HSE06's gap. In our tests on 19 crystals other than halides to which it gave over 6 eV, HSE06 missed the measured gap, mostly an edge of absorption, by 0.65 eV on average, and was usually too narrow.", "Coordinates of k are in the reciprocal axes of the conventional cell.", "The remaining notes are on the crystal's structure and ground state.", "The gap in r²SCAN is typically 20 to 30% too narrow, by our tests."], "values": {"refractive_index_at_long_wavelengths": 1.81, "electronic_permittivity": 3.29, "refractive_index_at_589_nm": 1.83, "refractive_index_at_589_nm_by_polarisation": {"along a": 1.83, "along b": 1.83, "along c": 1.84}, "birefringence_at_long_wavelengths": 0.006, "birefringence_at_589_nm": 0.006, "abbe_number": 57, "onset_of_direct_absorption_at_1_per_μm_eV": 6.76, "onset_above_band_gap_eV": 0.31, "onset_of_direct_absorption_at_10_per_μm_eV": 6.98, "direct_absorption_at_589_nm_per_μm": 0, "efficiency_of_an_ideal_solar_cell_0.5_μm_thick_by_direct_absorption_percent": 0.0}, "measured": ["Measured on LaBO3 (Pnma): refractive index 1.8 (powder, at 589 nm, least principal value, grain immersion in white light).", "Measured on LaBO3 (Pnma): refractive index 1.8 (at 589 nm, least principal value).", "Measured on LaBO3 (Pnma): refractive index 1.877 (powder, at 589 nm, middle principal value, grain immersion in white light).", "Measured on LaBO3 (Pnma): refractive index 1.882 (at 589 nm, greatest principal value)."], "structure": {"cell": {"a": 11.957, "b": 6.905, "c": 9.17}, "sites": [["La", "4a", 0, 0, 0], ["La", "8e", 0.3287, 0, 0], ["B", "4c", 0, 0.4323, 0.25], ["B", "8g", 0.1155, 0.7805, 0.25], ["O", "4c", 0, 0.869, 0.25], ["O", "8f", 0, 0.3244, 0.114], ["O", "8g", 0.1028, 0.5628, 0.25], ["O", "16h", 0.1702, 0.1637, 0.6147]], "relaxed_in": "r²SCAN", "starting_structure": "a calculated one from the Alexandria database"}, "ground_state": {"method": "r²SCAN", "program": "dft", "energy_above_hull_meV_per_atom": 27, "magnetic_order": "none"}, "notes_on_the_results": {"notes": ["Every transition is moved up by 1.27 eV, which makes the least direct gap 6.49 eV, as in HSE06. The band gap in HSE06 is 6.45 eV, and without phonons nothing is absorbed between the two.", "The transition across r²SCAN's least direct gap, at a point near k = (0.89, 0, 0), is forbidden or nearly so: its Kane energy 2|p|²/m is under 0.01 eV. The first transition at that point whose mean Kane energy is 1 eV or more lies 0.81 eV higher.", "Some polarisation reaches 1 per μm at 6.66 eV, and at 6.87 eV all of them do, a spread of 0.21 eV. By axis, it is first reached at 6.87 eV along a, 6.87 eV along b and 6.66 eV along c.", "Up to 13 eV, the mean ε₂, smoothed by 0.1 eV, has peaks of 2.6 at 7.7 eV and 4.6 at 11.6 eV.", "The remaining notes are on the crystal's structure and ground state.", "The crystal lies 27 meV per atom above another structure of this formula, a measured one (COD 2208746) in space group Pnma."]}, "run_times": {"this_property": ["HSE06 single point with band energies (30 atoms, 18 k-points, bands at 6 k-points): 22 s on 16 vCPUs (AMD EPYC).", "r²SCAN single point with independent-particle optics (30 atoms, 48 k-points, 252 bands, k·p interpolation between the k-points): 2.8 min on 4 vCPUs (AMD EPYC).", "r²SCAN single point with independent-particle optics (30 atoms, 48 k-points, 1 k-point for the optics, 126 empty bands): 37 s on 4 vCPUs (AMD EPYC).", "Together these used 20 vCPU-minutes."]}}